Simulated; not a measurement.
{"formula": "Sr3Ca2P3", "space_group": "P6_3/mcm", "property": "electric field gradients and quadrupole couplings", "method": {"name": "r²SCAN+rVV10", "program": "dft", "known_error": "In our tests on 74 crystals, none a known magnet or with a U, 83 quadrupole couplings lay typically 10% from the measured ones, but small ones can be far off, and in four salts with nearly degenerate d orbitals Fe's Mössbauer splittings were mostly 1.6 to 3 times too large."}, "notes": ["The gradients are for atoms at rest. Vzz is the tensor's principal value of largest size. A coupling is the size of eQVzz/h, for the isotope's tabulated quadrupole moment Q (Stone, IAEA, INDC(NDS)-0833, 2021).", "The gradients are those of the magnetic state, whose order, uneven filling of the orbitals or slight distortion can give a site a gradient or an asymmetry that the structure's symmetry forbids. Where it makes a site's atoms differ, the largest is given. An NQR line leaves out the hyperfine field of that order, which would split it.", "The remaining notes are on the crystal's structure and ground state.", "r²SCAN+rVV10 can choose the wrong magnetic order, or give one to a crystal that really has none."], "caution": "The crystal's structure or ground state is in some doubt; see the notes after the results.", "structure": {"cell": {"a": 8.629, "c": 6.759}, "sites": [["Sr", "6g", 0.2573, 0, 0.25], ["Ca", "4d", "1/3", "2/3", 0], ["P", "6g", 0.607, 0, 0.25]], "relaxed_in": "r²SCAN+rVV10", "starting_structure": "a calculated one from the Alexandria database"}, "values": {"sites": {"Sr": {"Vzz_1e21_V_per_m2": -6.49, "asymmetry": 0.76, "isotope": "87Sr", "quadrupole_coupling_size_MHz": 47.9, "highest_NQR_line_MHz": 7.59}, "Ca": {"Vzz_1e21_V_per_m2": 0.33, "asymmetry": 0.0, "Vzz_axis": "along c (towards a neighbouring Ca)", "isotope": "43Ca", "quadrupole_coupling_size_MHz": 0.322, "highest_NQR_line_MHz": 0.069}, "P": {"Vzz_1e21_V_per_m2": -3.0, "asymmetry": 0.05}}}, "ground_state": {"method": "r²SCAN+rVV10", "program": "dft", "energy_above_hull_meV_per_atom": 34, "magnetic_order": "ferromagnetic", "kind_of_order_is_decided_in_this_method": false}, "notes_on_the_results": {"notes": ["The remaining notes are on the crystal's structure and ground state.", "The magnetic order is undecided, since a rougher run with opposed spins, which are slight within the atomic spheres, ended near or below parallel spins and wasn't followed up.", "In r²SCAN+rVV10, a gap as narrow as this crystal's is often half the real one, or less."]}, "run_times": {"this_property": ["r²SCAN+rVV10 single point with electric field gradients (16 atoms, 150 k-points, spin-polarised): 26 s on 16 vCPUs (AMD EPYC)."]}}